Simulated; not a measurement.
{"formula": "SrMn7O12", "space_group": "Im-3", "property": "surface energy and work function", "of": {"face": "(1 1 0)", "terminations": ["2 O, with O at 0.25 Å beneath it as cut", "2 O, with Mn4O2 at 0.99 Å beneath it as cut"]}, "method": {"name": "r²SCAN on a slab", "program": "dft", "known_error": "In our r²SCAN tests on four faces of Fe and Ni, work functions were 0.25 to 1.0 eV too low, and Fe's mean surface energy matched measurement; other magnets' are untested."}, "notes": ["The slab was started in the crystal's magnetic order, and no other was tried at the face.", "The surface stress is rough: in our test on one face of a metal, it went from 0.8 to 1.9 N/m with the mesh and the thickness.", "The moments are sizes, for each element's outermost atoms, however deep those lie. Each is within a sphere whose radius is about 0.4 of its atom's shortest bond, so a change in that bond at the face changes the value by that alone.", "The cut breaks 12.9 Mn–O (1.93 to 1.97 Å) and 7.8 Sr–O (2.66 Å) bonds per nm², besides 7.8 Mn–O (2.75 Å) contacts, for the two new faces together.", "The slab's two sides differ, so its energy and stress are their means, and any pair of numbers is in the order of the terminations.", "The slab's atoms weren't shaken in DFT, so any distortion that orders the orbitals at the face may have been missed. In our tests with a U on six faces whose ions have a choice of orbitals, shaking lowered two surface energies, by 12 and 23%.", "The slab is bare and stoichiometric. A learned potential (PET-OMat) chose its cut and starting positions, from which r²SCAN relaxed it, with its middle held. A reconstruction may have been missed, and no other thickness was tried.", "The remaining notes are on the crystal's structure and ground state.", "Without a U, r²SCAN can turn an insulating oxide or halide with moments into a metal.", "r²SCAN can give a metal moments that are too large, or that the real one lacks, and can choose the wrong order.", "r²SCAN's large moments on Mn made several metals' volumes over 5% too large in our tests."], "caution": "Some of these results are doubtful; see the notes after them.", "values": {"mean_surface_energy_J_per_m2": 1.18, "work_function_eV": [5.1, 5.38], "mean_tensile_surface_stress_averaged_over_directions_N_per_m": 3.0, "outer_atoms_move_out_from_slab_middle_A": [{"O": -0.12}, {"O": -0.18}], "moment_within_spheres_of_topmost_atoms_μB": [{"Mn": 3.12}, {"Mn": {"least": 3.17, "greatest": 3.62}}], "their_moment_within_spheres_in_the_crystal_μB": [{"Mn": 3.28}, {"Mn": 3.3}]}, "structure": {"cell": {"a": 7.395}, "sites": [["Sr", "2a", 0, 0, 0], ["Mn", "6b", 0, 0.5, 0.5], ["Mn", "8c", 0.25, 0.25, 0.25], ["O", "24g", 0, 0.1799, 0.3116]], "relaxed_in": "r²SCAN", "starting_structure": "a calculated one from the Materials Project", "slab": {"atoms": 40, "thickness_A": 10.5, "surface_cell": {"a": 6.4, "b": 6.4, "gamma": 109.5}}}, "ground_state": {"method": "r²SCAN", "program": "dft", "energy_above_hull_meV_per_atom": 0, "magnetic_order": "ferromagnetic"}, "notes_on_the_results": {"notes": ["In r²SCAN+U (U = 1.7 eV on Mn) the crystal is a metal. Here it's relaxed and cut without the U, which our slabs keep only for closed shells, or for magnets with a clear gap. The slab's d or f electrons may still have settled in other orbitals than the crystal's, which isn't checked directly.", "The remaining notes are on the crystal's structure and ground state.", "The Mn ions lie on a symmetry axis and, by a rough count from the net moment, may have their d level partly filled, and no run started from a Jahn–Teller distortion that alternates from ion to ion. So r²SCAN could have missed a gap that needs such a distortion, or an order of the orbitals or charges.", "The ground state's Fermi level lies about 0.9 eV above a gap of about 0.3 eV, with 3 electrons between them for every 20 atoms."]}, "run_times": {"this_property": ["The learned potential PET-OMat, first guess at the structure, which DFT may not use (20 atoms): 8 s on 4 vCPUs (AMD EPYC).", "The learned potential PET-OMat, screening and relaxations of candidate slabs, 4 runs: from 81 s (at most 96 atoms, 1 face) to 3.1 min (at most 149 atoms, 5 faces) on 16 vCPUs (AMD EPYC), summing to 8.6 min.", "r²SCAN relaxation in a fixed cell, 4 runs (spin-polarised, cell with vacuum): from 99 s (40 atoms, 36 k-points, 5 steps) to 11 min (80 atoms, 24 k-points, 6 steps) on 16 vCPUs (AMD EPYC), summing to 20 min.", "r²SCAN single point, 7 runs (spin-polarised): from 2.2 min (20 atoms, 1,152 k-points) to 9.2 min (80 atoms, 54 k-points, cell with vacuum) on 16 vCPUs (AMD EPYC), summing to 30 min.", "Together these used 16 vCPU-hours.", "These runs were for 4 cuts of its faces together."]}}